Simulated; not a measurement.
{"material": "ZrAl₃ on ZnSe(001)", "family": "metallic compounds on III–V and II–VI semiconductors", "design": {"semiconductor": "ZnSe", "face": "(001)", "contact": "ZrAl3"}, "name": "ZrAl₃ on ZnSe(001)", "semiconductor": "ZnSe", "semiconductor_face": "(001)", "contact": "ZrAl3", "contact_structure": "relaxed from COD 2100751", "contact_space_group": "I4/mmm", "spin": "none, so any magnetic order is left out", "terminating_element": null, "segregated_element": null, "method": "Periodic cells of alternating semiconductor and contact, each with two interfaces and its own orientation of the contact, which takes the strain. The learned potential PET-MAD chose each cell's endings and arrangement. Our DFT code then relaxed all but the semiconductor's middle in r²SCAN (PAW, 480 eV). A barrier joins r²SCAN's Fermi level to the bulk's HSE06 band edges through the electrostatic potential in that middle, with spin–orbit coupling in the valence edge. It and the interface energy are means of the cell's two interfaces. The interface energy is against the bulk semiconductor and the strained contact, whose strain energy is the learned potential's, at the chemical potentials given, and against the pure element for any added atoms. A relaxation has settled once its forces are under 0.12 eV/Å and the next step promises under 0.03 eV, or once they are under 0.35 eV/Å and two steps have gained under 0.03 eV.", "check_against_measurements": {"summary": "This method failed its comparison with measurements on such contacts. Against 47 published barriers of cleanly laid contacts on III–V crystals, nearly all pure metals and two on an antimony-covered face, it was 0.30 eV off (root mean square), and 0.19 eV too low on average. The difference between two contacts on one crystal was 0.22 eV off, which is worse than the 0.17 eV of predicting none, though the difference between two semiconductors under one metal did beat that. These compounds, the ordered alloys and interface energies are unchecked. So these values are this method's, and aren't known to be a real contact's.", "properties": {}}, "notes": ["with one cell, the barrier is that of the arrangement found, and another search could give a different one", "every interface is clean and at 0 K; the search lets the outer 3 to 4 Å of each crystal mix, which for a reactive metal can take up most or all of the contact, as that may be only 11 Å thick", "the search is short and can miss the lowest arrangement, and the barriers have no image lowering or band bending", "the k-mesh is shifted to leave out the zone's centre, so states at a band's very edge aren't sampled; a negative barrier means that the Fermi level lies in the band, and its size is rough", "VASP supplied the band edges' small steps from the k-mesh to the true extrema, and the spin–orbit shift", "the comparison with measurements above has no II–VI crystal; in a separate one, electron barriers on ZnS, ZnTe and CdTe were nearly 0.4 eV too low"], "caution": "Some of these results are doubtful; see the notes after them.", "electron_barrier_eV": 0.66, "hole_barrier_eV": 1.63, "hse06_band_gap_eV": 2.29, "interface_energy_J_per_m2": 0.57, "values_are": "means over the cells", "cells_without_a_result": 0, "barrier_standard_error_eV": 0.14, "barrier_standard_error_is": "from the 0.14 eV by which such a contact's cells usually scatter", "chemical_potentials_against_the_elements_eV": {"Zn": -0.85, "Se": -0.85, "Zr": -1.06, "Al": -0.35}, "cells": [{"contact_face": "(001)", "contact_strains_percent": [0.2, 0.1], "area_angstrom2": 64.2, "formula": "Al40Se36Zn32Zr16", "electron_barrier_eV": 0.66, "hole_barrier_eV": 1.63, "interface_energy_J_per_m2": 0.57, "k_mesh": [4, 4, 1], "largest_force_eV_per_angstrom": 0.068, "relaxation_settled": true, "thickest_mixed_layer_angstrom": 0.0, "contact_atoms": 56, "contact_atoms_over_3.6_angstrom_from_the_semiconductors": 40, "structure_from_the_learned_potential": {"lattice_angstrom": [[8.015, 0.0, 0.0], [0.0, 8.015, 0.0], [2.0, -2.006, 39.936]], "species": ["Al", "Al", "Al", "Al", "Al", "Al", "Al", "Al", "Al", "Al", "Al", "Al", "Zr", "Zr", "Zr", "Zr", "Se", "Se", "Se", "Se", "Zn", "Zn", "Zn", "Zn", "Se", "Se", "Se", "Se", "Zn", "Zn", "Zn", "Zn", "Se", "Se", "Se", "Se", "Zn", "Zn", "Zn", "Zn", "Se", "Se", "Se", "Se", "Zn", "Zn", "Zn", "Zn", "Se", "Se", "Se", "Se", "Zn", "Zn", "Zn", "Zn", "Se", "Se", "Se", "Se", "Zn", "Zn", "Zn", "Zn", "Se", "Se", "Se", "Se", "Zn", "Zn", "Zn", "Zn", "Se", "Se", "Se", "Se", "Zn", "Zn", "Zn", "Zn", "Se", "Se", "Se", "Se", "Zr", "Zr", "Zr", "Zr", "Al", "Al", "Al", "Al", "Al", "Al", "Al", "Al", "Al", "Al", "Al", "Al", "Al", "Al", "Al", "Al", "Zr", "Zr", "Zr", "Zr", "Al", "Al", "Al", "Al", "Al", "Al", "Al", "Al", "Zr", "Zr", "Zr", "Zr", "Al", "Al", "Al", "Al"], "cartesian_positions_angstrom": [[6.011, 8.015, -15.654], [6.011, 4.008, -15.654], [2.004, 4.008, -15.654], [2.004, 8.015, -15.654], [0.002, 6.013, -15.66], [4.009, 6.013, -15.66], [4.009, 2.006, -15.66], [0.002, 2.006, -15.66], [6.015, 2.005, -13.755], [6.015, 6.012, -13.755], [2.007, 6.012, -13.755], [2.007, 2.005, -13.754], [0.005, 4.01, -13.357], [0.005, 8.017, -13.357], [4.013, 8.017, -13.357], [4.013, 4.01, -13.357], [4.01, 6.013, -11.379], [0.003, 2.006, -11.379], [4.01, 2.006, -11.379], [0.003, 6.013, -11.379], [6.013, 6.012, -9.906], [2.006, 6.012, -9.906], [6.013, 2.004, -9.907], [2.006, 2.004, -9.906], [6.012, 4.008, -8.51], [2.005, 4.008, -8.51], [6.012, 8.016, -8.51], [2.005, 8.016, -8.51], [4.008, 4.009, -7.082], [4.008, 0.002, -7.082], [8.016, 4.009, -7.082], [8.016, 0.002, -7.083], [4.007, 6.012, -5.673], [4.007, 2.005, -5.674], [-0.0, 6.012, -5.673], [-0.0, 2.005, -5.674], [6.011, 2.004, -4.25], [6.011, 6.011, -4.25], [2.004, 2.004, -4.25], [2.004, 6.011, -4.25], [6.011, 4.007, -2.834], [6.011, 8.014, -2.834], [2.004, 4.007, -2.834], [2.004, 8.014, -2.834], [0.0, 8.014, -1.417], [0.0, 4.007, -1.417], [4.007, 8.014, -1.417], [4.007, 4.007, -1.417], [0.0, 2.004, 0.0], [0.0, 6.011, 0.0], [4.007, 2.004, 0.0], [4.007, 6.011, 0.0], [2.004, 6.011, 1.417], [2.004, 2.004, 1.417], [6.011, 6.011, 1.417], [6.011, 2.004, 1.417], [2.004, 8.014, 2.834], [2.004, 4.007, 2.834], [6.011, 8.014, 2.834], [6.011, 4.007, 2.834], [4.007, 4.007, 4.25], [4.007, 8.014, 4.25], [0.0, 4.007, 4.25], [0.0, 0.0, 4.25], [4.005, 6.011, 5.673], [4.005, 2.003, 5.673], [-0.003, 6.011, 5.673], [-0.002, 2.003, 5.674], [2.002, 2.003, 7.082], [6.009, 6.01, 7.082], [6.009, 2.003, 7.082], [2.002, 6.01, 7.082], [6.008, 4.006, 8.51], [2.0, 4.006, 8.51], [6.008, -0.001, 8.51], [2.001, -0.001, 8.51], [-0.003, 4.008, 9.906], [4.004, 4.008, 9.906], [4.004, 0.001, 9.906], [-0.003, 0.001, 9.906], [4.003, 6.012, 11.377], [4.003, 2.005, 11.377], [-0.005, 2.005, 11.377], [8.01, 6.012, 11.377], [6.006, 2.0, 13.354], [1.999, 6.007, 13.354], [1.999, 2.0, 13.354], [6.006, 6.007, 13.354], [4.002, -0.002, 13.755], [8.009, 4.005, 13.755], [4.002, 4.005, 13.755], [8.009, -0.002, 13.755], [4.001, 2.001, 15.657], [-0.006, 6.008, 15.657], [8.008, 2.001, 15.657], [4.001, 6.008, 15.657], [1.999, -0.005, 15.653], [6.006, -0.005, 15.653], [1.999, 4.002, 15.653], [6.006, 4.002, 15.653], [2.0, 6.008, 17.836], [2.0, 2.001, 17.836], [6.007, 6.008, 17.836], [6.007, 2.001, 17.836], [4.004, 4.004, 17.912], [4.004, 8.012, 17.912], [-0.004, 4.004, 17.912], [-0.004, 8.012, 17.912], [-0.005, 6.008, 19.966], [-0.005, 2.001, 19.966], [4.002, 6.008, 19.966], [4.002, 2.001, 19.966], [2.001, 8.011, 19.967], [2.001, 4.004, 19.967], [6.008, 8.011, 19.967], [6.008, 4.004, 19.967], [0.001, 8.011, 22.021], [0.001, 4.004, 22.021], [4.008, 8.011, 22.021], [4.008, 4.004, 22.021], [2.004, 6.007, 22.097], [2.004, 2.0, 22.097], [6.011, 6.007, 22.097], [6.011, 2.0, 22.097]]}, "structure_relaxed_in_r2scan": {"lattice_angstrom": [[8.015, 0.0, 0.0], [0.0, 8.015, 0.0], [1.999, -2.01, 39.883]], "species": ["Al", "Al", "Al", "Al", "Al", "Al", "Al", "Al", "Al", "Al", "Al", "Al", "Zr", "Zr", "Zr", "Zr", "Se", "Se", "Se", "Se", "Zn", "Zn", "Zn", "Zn", "Se", "Se", "Se", "Se", "Zn", "Zn", "Zn", "Zn", "Se", "Se", "Se", "Se", "Zn", "Zn", "Zn", "Zn", "Se", "Se", "Se", "Se", "Zn", "Zn", "Zn", "Zn", "Se", "Se", "Se", "Se", "Zn", "Zn", "Zn", "Zn", "Se", "Se", "Se", "Se", "Zn", "Zn", "Zn", "Zn", "Se", "Se", "Se", "Se", "Zn", "Zn", "Zn", "Zn", "Se", "Se", "Se", "Se", "Zn", "Zn", "Zn", "Zn", "Se", "Se", "Se", "Se", "Zr", "Zr", "Zr", "Zr", "Al", "Al", "Al", "Al", "Al", "Al", "Al", "Al", "Al", "Al", "Al", "Al", "Al", "Al", "Al", "Al", "Zr", "Zr", "Zr", "Zr", "Al", "Al", "Al", "Al", "Al", "Al", "Al", "Al", "Zr", "Zr", "Zr", "Zr", "Al", "Al", "Al", "Al"], "cartesian_positions_angstrom": [[6.014, 8.017, -15.683], [6.014, 4.009, -15.683], [2.007, 4.009, -15.683], [2.007, 8.017, -15.683], [0.003, 6.013, -15.654], [4.01, 6.013, -15.654], [4.01, 2.006, -15.654], [0.003, 2.006, -15.654], [6.014, 2.005, -13.773], [6.014, 6.012, -13.774], [2.007, 6.012, -13.773], [2.007, 2.005, -13.773], [0.003, 4.009, -13.324], [0.003, 8.016, -13.324], [4.01, 8.016, -13.324], [4.01, 4.009, -13.324], [4.009, 6.012, -11.359], [0.002, 2.005, -11.359], [4.009, 2.005, -11.359], [0.002, 6.012, -11.359], [6.013, 6.012, -9.92], [2.006, 6.012, -9.92], [6.013, 2.005, -9.92], [2.006, 2.005, -9.92], [6.012, 4.008, -8.502], [2.005, 4.008, -8.502], [6.012, 8.016, -8.503], [2.005, 8.016, -8.503], [4.008, 4.008, -7.085], [4.008, 0.001, -7.085], [8.015, 4.008, -7.085], [8.015, 0.001, -7.085], [4.007, 6.012, -5.666], [4.007, 2.005, -5.666], [0.0, 6.012, -5.666], [0.0, 2.004, -5.666], [6.011, 2.004, -4.25], [6.011, 6.011, -4.25], [2.004, 2.004, -4.25], [2.004, 6.011, -4.25], [6.011, 4.007, -2.834], [6.011, 8.014, -2.834], [2.004, 4.007, -2.834], [2.004, 8.014, -2.834], [0.0, 8.014, -1.417], [0.0, 4.007, -1.417], [4.007, 8.014, -1.417], [4.007, 4.007, -1.417], [0.0, 2.004, 0.0], [0.0, 6.011, 0.0], [4.007, 2.004, 0.0], [4.007, 6.011, 0.0], [2.004, 6.011, 1.417], [2.004, 2.004, 1.417], [6.011, 6.011, 1.417], [6.011, 2.004, 1.417], [2.004, 8.014, 2.834], [2.004, 4.007, 2.834], [6.011, 8.014, 2.834], [6.011, 4.007, 2.834], [4.007, 4.007, 4.25], [4.007, 8.014, 4.25], [0.0, 4.007, 4.25], [0.0, 0.0, 4.25], [4.006, 6.011, 5.668], [4.006, 2.004, 5.668], [-0.001, 6.011, 5.668], [-0.001, 2.004, 5.668], [2.002, 2.004, 7.089], [6.009, 6.011, 7.089], [6.009, 2.004, 7.089], [2.002, 6.011, 7.089], [6.009, 4.007, 8.508], [2.001, 4.007, 8.508], [6.009, -0.0, 8.508], [2.001, -0.0, 8.508], [-0.002, 4.007, 9.928], [4.005, 4.007, 9.928], [4.005, 0.0, 9.928], [-0.002, 0.0, 9.928], [4.004, 6.011, 11.368], [4.004, 2.004, 11.368], [-0.003, 2.004, 11.368], [8.012, 6.011, 11.368], [6.008, 2.001, 13.335], [2.001, 6.008, 13.335], [2.001, 2.001, 13.335], [6.008, 6.008, 13.335], [4.004, -0.003, 13.786], [8.011, 4.004, 13.786], [4.004, 4.004, 13.786], [8.011, -0.003, 13.786], [4.004, 2.001, 15.668], [-0.003, 6.008, 15.668], [8.012, 2.001, 15.668], [4.004, 6.008, 15.668], [2.001, -0.001, 15.697], [6.008, -0.001, 15.697], [2.001, 4.006, 15.697], [6.008, 4.006, 15.697], [2.001, 6.008, 17.81], [2.001, 2.0, 17.81], [6.008, 6.008, 17.81], [6.008, 2.0, 17.81], [4.005, 4.004, 17.899], [4.005, 8.011, 17.899], [-0.003, 4.004, 17.899], [-0.003, 8.011, 17.899], [-0.003, 6.007, 19.954], [-0.003, 2.0, 19.954], [4.004, 6.007, 19.954], [4.004, 2.0, 19.954], [2.001, 8.011, 19.948], [2.001, 4.004, 19.948], [6.008, 8.011, 19.948], [6.008, 4.004, 19.948], [-0.003, 8.011, 22.002], [-0.003, 4.004, 22.002], [4.004, 8.011, 22.002], [4.004, 4.004, 22.002], [2.001, 6.007, 22.092], [2.001, 2.0, 22.092], [6.008, 6.007, 22.092], [6.008, 2.0, 22.092]]}}], "notes_on_the_results": {"notes": ["in cell 1 the two interfaces together are rich in the semiconductor's anions, as the search could choose among a face's endings and add atoms; a real contact with fewer to draw on could have another barrier", "the chemical potentials given are in the middle of the range that the two crystals allow; the search could add or remove atoms at those, as if from a reservoir, and the interface energy includes what that gained; had the two crystals been their only source, with pure elements left over, the same cells would give about 1.3 J/m², or less if those elements reacted in turn", "the calculated gap is 0.2 to 0.4 eV narrower than the measured one"]}, "run_times": ["structure search with the learned potential PET-MAD, 2 runs (124 to 156 atoms): 519 to 655 s each on 16 vCPUs (AMD EPYC).", "r²SCAN relaxation in our DFT code (124 atoms): 147 s on 16 vCPUs (Intel Xeon).", "r²SCAN single point in our DFT code (124 atoms): 465 s on 16 vCPUs (AMD EPYC)."]}